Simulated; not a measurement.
{"material": "amorphous SiO₂/largely crystalline HfO₂ with an oxide layer of 75% Tb and 25% Mg", "family": "dipole layers between amorphous silica and largely crystalline hafnia", "design": {"dopant": "Tb", "codopant": "Mg", "share": 25}, "added_cations_1e14_per_cm2": {"Mg": 1.81, "Tb": 5.44}, "method": "Learned potentials made this structure. NEP89 quenched the two films, and PET-MAD relaxed them, and then, with every mass set to 25 u, melted the middle of the stack at 5000 K, held it at 3200 K for 4.5 ps, cooled it to 1400 K in 9 ps and then to 100 K, and relaxed it. r²SCAN in our DFT code at 500 eV (PAW, Γ point, dipole correction) then relaxed it for up to 12 steps, towards 0.12 eV/Å. Atoms tagged 0 stayed where the potentials put them, and those tagged 2 moved as one body. The undoped stacks' and crystalline oxides' values were calculated beforehand in our DFT code, with the same PAW files. A threshold shift is the vacuum step of a blank, which is the same stack with a layer of HfO₂, less this stack's. The learned potential is poor for open 4f shells, so it melted Y in place of Tb, and only the DFT relaxation tells the two apart. There Tb is trivalent, with its 4f electrons held in the core, so their levels are left out of the gap.", "check_against_measurements": "This method missed its check: for six elements, differences between mean shifts were 0.32 V off, where 0.25 was allowed and predicting no change gives 0.44. That supports a large change's direction, and not its size. The other quantities are unchecked. No measured shift was compared for Tb.", "limits": "There is no silicon channel, gate metal or fixed charge, and the layer was put at the interface by hand. The potentials have no explicit long-range electrostatics. PET-MAD's energies favour large dipoles more than r²SCAN's do, so it probably exaggerates differences between layers. The slab's free faces can set its gap. The melt's height is fixed by an assumed volume for each oxide, which the added thickness mostly repeats.", "note": "This is one small glass. Its step scatters from glass to glass by 0.6 to 1.2 V, depending on the layer, so only the mean of many is a prediction. A state's shares are as our DFT code divides it among the atoms, and another division would give other shares.", "caution": "Some of these results are doubtful; see the notes after them.", "zero_of_the_shifts": "The blank only adds HfO₂ to HfO₂, which should shift nothing, yet its vacuum step lies 0.26 ± 0.05 V from that of the stack with no layer, for an unknown cause. So the zero of these shifts is unsure by about that much, and those from the blank were mostly more negative than the measured ones.", "threshold_shift_of_all_cells_V": {"mean": -0.389, "standard_error": 0.071, "cells": 128, "mean_from_the_stack_with_no_layer": -0.124}, "r2SCAN": {"vacuum_step_hafnia_less_silica_eV": -1.537, "slab_gap_eV": 4.281, "highest_filled_state_shares": {"Si": 0.0, "O": 0.94, "Hf": 0.03, "Tb": 0.02, "Mg": 0.0}, "lowest_empty_state_shares": {"Si": 0.0, "O": 0.39, "Hf": 0.6, "Tb": 0.0, "Mg": 0.0}, "threshold_shift_V": -0.438, "largest_force_left_eV_per_angstrom": 0.084, "dopants": {"Mg": {"effective_coordination_number": 4.4, "oxygen_bond_angstrom": 2.036, "share_of_its_oxygens_on_Si": 0.88, "share_of_its_oxygens_on_Hf": 0.25}, "Tb": {"effective_coordination_number": 5.79, "oxygen_bond_angstrom": 2.299, "share_of_its_oxygens_on_Si": 0.3, "share_of_its_oxygens_on_Hf": 0.78}}, "Si_O_Si_bridges": 42, "oxygens_on_one_Si": 12, "O_O_bonds": 0}, "structure_from_the_learned_potentials": {"cell_angstrom": [10.5, 10.5, 29.0], "elements": "Si Si O O O Si O Si Si O O Si O O Si O O O O O O Si O O Si Si Si Si O O O Si O O O O Si O Si O O O O O Si O O O Si O O Si O Si O O Si O O O Si O Si O O O O O Si O Si O O O O Hf O Hf O Hf O O Hf O Hf Hf O O Hf O O O Hf O Hf O Hf O O O Hf O Hf O Hf Hf O Hf O O O O O O O O O O O O Hf O O O O Hf Hf O O Hf O O O Hf Hf Hf O Hf O O Hf O O O Tb O Tb O O O O Tb Mg O O O Tb O O Tb O Tb Mg", "tags": "0110110001000111101101101011110110011101111111001001001110100000110001002121111122221222211212122111112211122121112121212212121212222122211122111111111111111111111", "positions_angstrom": [[5.265, 9.789, 6.273], [7.518, 5.808, 9.337], [0.612, 5.573, 11.146], [4.364, 3.748, 6.678], [8.577, 5.28, 10.454], [1.403, 5.684, 12.561], [2.082, 4.79, 7.329], [4.171, 7.804, 8.287], [0.012, 1.104, 7.0], [6.128, 9.612, 11.027], [4.382, 6.175, 8.006], [0.307, 8.926, 6.009], [2.952, 1.602, 7.483], [9.6, 0.505, 10.892], [9.999, 9.419, 10.905], [9.782, 1.741, 13.286], [0.152, 3.295, 15.755], [5.263, 8.869, 7.651], [6.457, 2.422, 10.954], [4.273, 6.94, 14.446], [6.665, 4.502, 8.799], [5.701, 8.106, 10.769], [1.79, 2.925, 9.222], [0.81, 10.486, 6.112], [9.194, 9.066, 13.803], [8.231, 9.89, 6.246], [5.589, 6.499, 13.606], [8.348, 6.7, 15.303], [10.032, 3.129, 11.062], [9.343, 6.663, 19.262], [0.596, 0.721, 8.498], [0.166, 4.836, 15.193], [1.385, 1.312, 11.89], [3.448, 6.298, 5.637], [4.139, 8.991, 5.347], [5.517, 9.772, 20.047], [2.21, 0.013, 11.354], [8.314, 7.569, 16.652], [2.056, 1.378, 8.816], [2.902, 5.065, 12.325], [9.427, 8.446, 9.762], [9.36, 8.812, 12.238], [6.659, 6.994, 10.072], [4.204, 2.788, 12.845], [10.044, 4.597, 10.396], [5.193, 0.954, 14.619], [1.498, 8.148, 5.218], [10.365, 4.466, 8.805], [10.287, 1.71, 11.768], [6.758, 9.815, 5.587], [2.825, 8.132, 7.428], [5.87, 3.367, 9.781], [8.307, 6.558, 8.098], [2.994, 7.885, 5.821], [4.273, 8.007, 9.903], [2.87, 0.535, 9.936], [4.292, 4.249, 12.109], [8.932, 0.849, 6.637], [1.135, 9.338, 11.003], [9.318, 9.075, 5.319], [3.603, 5.219, 6.898], [0.397, 2.699, 6.89], [4.455, 2.186, 7.285], [5.073, 0.924, 6.448], [4.655, 4.204, 10.534], [0.514, 4.808, 13.603], [5.297, 2.321, 8.684], [10.45, 8.149, 7.427], [1.056, 3.74, 7.998], [5.311, 7.531, 12.3], [9.045, 8.014, 8.256], [8.076, 9.159, 7.679], [2.039, 5.642, 23.723], [3.662, 9.868, 18.186], [9.034, 5.642, 23.719], [8.793, 8.38, 18.468], [9.063, 5.237, 15.456], [3.584, 5.623, 19.621], [2.571, 3.911, 15.577], [5.5, 8.663, 18.291], [9.028, 2.832, 23.779], [2.033, 0.391, 23.729], [0.286, 1.683, 23.357], [0.289, 0.43, 21.773], [7.242, 0.758, 19.534], [9.041, 9.521, 22.259], [9.039, 0.393, 23.73], [0.285, 3.156, 21.97], [3.786, 6.931, 23.355], [7.328, 9.805, 18.068], [5.432, 9.174, 16.386], [5.536, 8.081, 23.782], [7.475, 5.564, 19.598], [5.532, 0.391, 23.715], [0.304, 5.268, 19.643], [7.294, 0.424, 21.772], [2.037, 4.269, 22.251], [9.036, 4.355, 20.2], [2.084, 4.439, 20.25], [2.092, 1.76, 19.287], [4.065, 2.727, 14.955], [3.896, 1.886, 17.024], [9.032, 4.267, 22.253], [7.272, 5.678, 21.773], [1.901, 2.769, 17.259], [3.747, 0.741, 19.721], [1.74, 6.742, 19.231], [5.529, 4.271, 22.255], [2.039, 2.834, 23.78], [0.466, 4.001, 18.15], [2.037, 8.084, 23.781], [6.991, 1.781, 17.721], [1.998, 9.725, 20.082], [5.496, 4.814, 19.948], [7.291, 8.402, 21.97], [9.093, 1.649, 19.386], [5.532, 5.639, 23.733], [8.98, 9.701, 20.097], [3.774, 0.422, 21.768], [0.185, 9.213, 18.197], [5.537, 9.513, 22.252], [5.529, 2.832, 23.78], [4.056, 7.179, 18.289], [3.788, 8.398, 21.962], [8.834, 1.342, 15.911], [3.781, 1.682, 23.349], [0.074, 1.246, 15.022], [3.784, 3.146, 21.954], [6.889, 7.404, 19.038], [7.286, 6.931, 23.357], [0.289, 8.402, 21.96], [0.291, 5.679, 21.768], [7.279, 3.152, 21.96], [0.284, 0.52, 19.39], [0.289, 6.935, 23.351], [2.038, 9.52, 22.253], [3.791, 5.675, 21.771], [2.08, 8.479, 18.351], [2.148, 1.366, 15.249], [5.471, 5.035, 12.936], [7.282, 1.685, 23.351], [9.042, 8.082, 23.782], [3.426, 4.454, 18.028], [2.279, 8.447, 16.315], [5.495, 3.368, 17.949], [9.425, 7.518, 14.37], [5.546, 0.86, 12.165], [1.658, 7.182, 13.15], [5.153, 4.102, 15.803], [7.426, 4.488, 17.978], [7.81, 9.73, 14.184], [3.58, 10.276, 15.964], [0.9, 7.827, 14.965], [0.047, 9.72, 14.512], [6.951, 6.632, 14.46], [0.501, 1.274, 17.43], [3.366, 5.825, 16.172], [1.064, 6.028, 15.859], [3.387, 9.98, 12.337], [8.996, 2.9, 17.483], [5.397, 1.849, 19.722], [6.98, 0.239, 15.913], [3.391, 8.007, 12.818]]}, "structure_after_r2SCAN": {"cell_angstrom": [10.5, 10.5, 29.0], "elements": "Si Si O O O Si O Si Si O O Si O O Si O O O O O O Si O O Si Si Si Si O O O Si O O O O Si O Si O O O O O Si O O O Si O O Si O Si O O Si O O O Si O Si O O O O O Si O Si O O O O Hf O Hf O Hf O O Hf O Hf Hf O O Hf O O O Hf O Hf O Hf O O O Hf O Hf O Hf Hf O Hf O O O O O O O O O O O O Hf O O O O Hf Hf O O Hf O O O Hf Hf Hf O Hf O O Hf O O O Tb O Tb O O O O Tb Mg O O O Tb O O Tb O Tb Mg", "tags": "0110110001000111101101101011110110011101111111001001001110100000110001002121111122221222211212122111112211122121112121212212121212222122211122111111111111111111111", "positions_angstrom": [[5.265, 9.789, 6.273], [7.484, 5.827, 9.318], [0.524, 5.608, 11.064], [4.364, 3.748, 6.678], [8.514, 5.291, 10.45], [1.265, 5.646, 12.491], [2.082, 4.79, 7.329], [4.171, 7.804, 8.287], [0.012, 1.104, 7.0], [6.052, 9.598, 11.009], [4.382, 6.175, 8.006], [0.307, 8.926, 6.009], [2.952, 1.602, 7.483], [9.534, 0.512, 10.748], [9.926, 9.434, 10.86], [9.551, 1.648, 13.164], [-0.124, 3.194, 15.614], [5.263, 8.869, 7.651], [6.379, 2.48, 10.978], [4.053, 6.853, 14.309], [6.665, 4.502, 8.799], [5.635, 8.096, 10.746], [1.792, 2.924, 9.22], [0.81, 10.486, 6.112], [8.927, 9.002, 13.715], [8.231, 9.89, 6.246], [5.384, 6.421, 13.503], [8.13, 6.588, 15.157], [9.954, 3.137, 11.027], [8.977, 6.568, 19.123], [0.596, 0.721, 8.498], [-0.065, 4.733, 15.056], [1.262, 1.313, 11.872], [3.448, 6.298, 5.637], [4.139, 8.991, 5.347], [5.144, 9.638, 19.869], [2.112, 0.025, 11.361], [8.099, 7.463, 16.496], [2.056, 1.378, 8.816], [2.76, 5.034, 12.24], [9.412, 8.404, 9.757], [9.199, 8.872, 12.159], [6.6, 7.006, 10.033], [3.99, 2.74, 12.695], [9.969, 4.6, 10.362], [4.929, 0.909, 14.49], [1.498, 8.148, 5.218], [10.365, 4.466, 8.805], [10.165, 1.696, 11.688], [6.758, 9.815, 5.587], [2.825, 8.132, 7.428], [5.832, 3.393, 9.766], [8.307, 6.558, 8.098], [2.994, 7.885, 5.821], [4.203, 8.017, 9.894], [2.834, 0.542, 9.973], [4.134, 4.204, 11.982], [8.932, 0.849, 6.637], [1.055, 9.336, 11.011], [9.318, 9.075, 5.319], [3.603, 5.219, 6.898], [0.397, 2.699, 6.89], [4.455, 2.186, 7.285], [5.073, 0.924, 6.448], [4.538, 4.2, 10.42], [0.343, 4.745, 13.48], [5.297, 2.321, 8.684], [10.45, 8.149, 7.427], [1.056, 3.74, 7.998], [5.182, 7.492, 12.234], [9.045, 8.014, 8.256], [8.076, 9.159, 7.679], [1.664, 5.518, 23.531], [3.322, 9.759, 17.986], [8.66, 5.518, 23.528], [8.457, 8.277, 18.313], [8.826, 5.122, 15.292], [3.21, 5.503, 19.445], [2.243, 3.842, 15.422], [5.152, 8.549, 18.104], [8.653, 2.708, 23.587], [1.658, 0.267, 23.537], [-0.089, 1.559, 23.165], [-0.085, 0.306, 21.581], [6.91, 0.64, 19.362], [8.666, 9.397, 22.068], [8.664, 0.269, 23.539], [-0.09, 3.032, 21.779], [3.412, 6.808, 23.163], [6.98, 9.695, 17.895], [5.112, 9.048, 16.204], [5.161, 7.958, 23.59], [7.113, 5.463, 19.41], [5.157, 0.267, 23.524], [-0.062, 5.177, 19.467], [6.919, 0.3, 21.581], [1.662, 4.145, 22.06], [8.667, 4.234, 19.996], [1.709, 4.334, 20.069], [1.748, 1.65, 19.143], [3.724, 2.646, 14.786], [3.56, 1.782, 16.862], [8.657, 4.143, 22.061], [6.898, 5.554, 21.581], [1.596, 2.709, 17.115], [3.406, 0.616, 19.536], [1.388, 6.638, 19.052], [5.155, 4.147, 22.064], [1.664, 2.71, 23.588], [0.126, 3.908, 17.99], [1.662, 7.96, 23.589], [6.663, 1.684, 17.58], [1.658, 9.605, 19.892], [5.131, 4.699, 19.757], [6.916, 8.278, 21.778], [8.768, 1.526, 19.194], [5.157, 5.516, 23.542], [8.613, 9.595, 19.924], [3.4, 0.298, 21.576], [-0.151, 9.105, 18.021], [5.162, 9.389, 22.06], [5.154, 2.708, 23.588], [3.712, 7.052, 18.11], [3.413, 8.274, 21.77], [8.522, 1.287, 15.76], [3.407, 1.558, 23.157], [-0.208, 1.159, 14.927], [3.409, 3.022, 21.762], [6.543, 7.297, 18.834], [6.911, 6.807, 23.165], [-0.085, 8.278, 21.768], [-0.084, 5.555, 21.576], [6.904, 3.028, 21.769], [-0.041, 0.417, 19.191], [-0.086, 6.811, 23.159], [1.663, 9.396, 22.062], [3.416, 5.551, 21.579], [1.745, 8.371, 18.168], [1.87, 1.304, 15.036], [5.309, 4.969, 12.817], [6.907, 1.561, 23.159], [8.667, 7.958, 23.591], [3.05, 4.325, 17.869], [1.991, 8.329, 16.149], [5.142, 3.265, 17.785], [9.161, 7.42, 14.189], [5.458, 0.852, 12.137], [1.501, 7.133, 13.101], [4.796, 4.028, 15.647], [7.066, 4.425, 17.772], [7.519, 9.64, 14.046], [3.267, 10.175, 15.751], [0.621, 7.735, 14.834], [-0.255, 9.624, 14.499], [6.72, 6.524, 14.376], [0.213, 1.167, 17.24], [3.075, 5.768, 16.019], [0.773, 5.945, 15.758], [3.248, 9.957, 12.372], [8.656, 2.846, 17.324], [5.052, 1.717, 19.56], [6.664, 0.164, 15.775], [3.225, 7.966, 12.711]]}, "notes_on_the_results": {"known_limit": "Where our DFT code holds a lanthanide's 4f shell in the core, it uses pslibrary's PAW files with an added f projector. That projector was set by agreement with VASP, so a repeat in VASP isn't wholly independent. "}, "run_times": ["melt and quench of 2 cells with the learned potential PET-MAD, 64 runs (163 atoms): 2,876 to 5,284 s each on 4 vCPUs (AMD EPYC, Intel Xeon).", "r²SCAN relaxation in our DFT code, 128 runs (163 atoms): 132 to 1,214 s each on 16 vCPUs (AMD EPYC, Intel Xeon).", "HSE06 single point in our DFT code, 4 runs (163 atoms): 536 to 1,090 s each on 16 vCPUs (AMD EPYC, Intel Xeon)."]}